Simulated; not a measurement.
{"series": "Exchange of NEt2 in M(NEt2)4 with HF, in the gas", "what_changes": "the central atom, M", "about": "These values are gathered from the members' own records, and the series may have further members that aren't given here. A pair of members is compared in the methods that have both. The methods disagree on it if two put it in opposite orders, each by more than any stated margin, and it's otherwise too close to tell if one is within that margin. Signs are counted likewise. A percentage is null where the mean size is within the margin. Agreement between methods doesn't show that they're right.", "quantities": [{"quantity": "the reaction's enthalpy at 298 K, in kJ/mol", "methods_and_checks": ["Single points, in Gaussian bases, on PBE0-D3(BJ) structures, with shared vibrational and spin–orbit terms. CCSD(T) is in a triple-zeta basis, with MP2's correction to quadruple zeta. A member may never have been made. The check that follows covers only the members that are marked as within it. On 30 measured exchange enthalpies (nearly all the mean, per ligand, of replacing all of a centre's halides, methyls or hydrides with HF or water), ωB97M-V is off by a mean of 5 kJ/mol (11%), and passes the marks that were set beforehand."], "members": [{"member": "Ti(NEt2)4", "ωB97M-V": -125.8, "PBE0-D3(BJ)": -122.4, "r²SCAN-D4": -135.3, "ωB97M(2)": -123.9}, {"member": "Zr(NEt2)4", "ωB97M-V": -131.4, "PBE0-D3(BJ)": -124.3, "r²SCAN-D4": -136.9, "ωB97M(2)": -128.6}, {"member": "Hf(NEt2)4", "ωB97M-V": -129.0, "PBE0-D3(BJ)": -123.7, "r²SCAN-D4": -136.7, "ωB97M(2)": -124.5}, {"member": "Si(NEt2)4", "ωB97M-V": -98.1, "PBE0-D3(BJ)": -101.2, "r²SCAN-D4": -111.5, "ωB97M(2)": -100.1}, {"member": "Ge(NEt2)4", "ωB97M-V": -68.9, "PBE0-D3(BJ)": -70.2, "r²SCAN-D4": -81.4, "ωB97M(2)": -69.9}, {"member": "Sn(NEt2)4", "ωB97M-V": -75.9, "PBE0-D3(BJ)": -75.8, "r²SCAN-D4": -88.4, "ωB97M(2)": -75.9}], "agreement": {"margin": 4.0, "all methods": {"on_each_member's_sign": {"agree": 6, "disagree": 0}, "on_each_pair's_order": {"agree": 12, "disagree": 0, "too_close_to_tell": 3}}, "PBE0-D3(BJ) against ωB97M-V": {"on_each_member's_sign": {"agree": 6, "disagree": 0}, "on_each_pair's_order": {"agree": 12, "disagree": 0, "too_close_to_tell": 3}, "mean_difference": 1.92, "mean_absolute_difference_as_percent_of_the_mean_size": 3.2, "mean_absolute_difference_in_changes_between_members_as_percent_of_their_mean_size": 14.8}, "r²SCAN-D4 against ωB97M-V": {"on_each_member's_sign": {"agree": 6, "disagree": 0}, "on_each_pair's_order": {"agree": 12, "disagree": 0, "too_close_to_tell": 3}, "mean_difference": -10.2, "mean_absolute_difference_as_percent_of_the_mean_size": 9.7, "mean_absolute_difference_in_changes_between_members_as_percent_of_their_mean_size": 11.4}, "ωB97M(2) against ωB97M-V": {"on_each_member's_sign": {"agree": 6, "disagree": 0}, "on_each_pair's_order": {"agree": 13, "disagree": 0, "too_close_to_tell": 2}, "mean_difference": 1.03, "mean_absolute_difference_as_percent_of_the_mean_size": 1.9, "mean_absolute_difference_in_changes_between_members_as_percent_of_their_mean_size": 9.2}}}, {"quantity": "the saddle point's enthalpy over the separate reactants at 298 K, in kJ/mol", "methods_and_checks": ["Single points, in Gaussian bases, on PBE0-D3(BJ) structures, with shared vibrational and spin–orbit terms. CCSD(T) is in a triple-zeta basis, with MP2's correction to quadruple zeta. A member may never have been made. The check that follows covers only the members that are marked as within it. A check on 9 measured activation energies (of β-hydride elimination from alkyls of B, Al and Ga, and of the decay of SiH4, Si2H6 and GeH4) missed its marks, as only 5 gave a saddle in PBE0. With ωB97M-V added for such saddles, 9 of the same cases give one, and ωB97M-V is off by a mean of 10 kJ/mol (6.3%), and most on Si2H6, whose saddle lies under its products. Its changes between like molecules are 83% off, and too few are clear for a verdict. Any complex of the two reactants isn't calculated here. Where a Lewis acid meets a base such as NH3 or H2O, the barrier from their complex can be higher by 100 kJ/mol or more."], "members": [{"member": "Ti(NEt2)4", "note": "The saddle lies below the separate reactants, which first bind to each other.", "ωB97M-V": -42.3, "PBE0-D3(BJ)": -44.4, "r²SCAN-D4": -55.3, "ωB97M(2)": -43.9}, {"member": "Zr(NEt2)4", "note": "The saddle lies below the separate reactants, which first bind to each other.", "ωB97M-V": -42.6, "PBE0-D3(BJ)": -46.8, "r²SCAN-D4": -55.4, "ωB97M(2)": -40.4}, {"member": "Hf(NEt2)4", "note": "The saddle lies below the separate reactants, which first bind to each other.", "ωB97M-V": -42.6, "PBE0-D3(BJ)": -43.5, "r²SCAN-D4": -51.3, "ωB97M(2)": -39.3}, {"member": "Si(NEt2)4", "ωB97M-V": 41.8, "PBE0-D3(BJ)": 43.4, "r²SCAN-D4": 34.8, "ωB97M(2)": 43.3}, {"member": "Ge(NEt2)4", "note": "The saddle lies below the separate reactants, which first bind to each other.", "ωB97M-V": -3.4, "PBE0-D3(BJ)": 1.1, "r²SCAN-D4": -13.5, "ωB97M(2)": -1.7}, {"member": "Sn(NEt2)4", "note": "The saddle lies below the separate reactants, which first bind to each other.", "ωB97M-V": -53.0, "PBE0-D3(BJ)": -55.3, "r²SCAN-D4": -66.1, "ωB97M(2)": -50.2}], "agreement": {"margin": 4.0, "all methods": {"on_each_member's_sign": {"agree": 5, "disagree": 0, "too_close_to_tell": 1}, "on_each_pair's_order": {"agree": 12, "disagree": 0, "too_close_to_tell": 3}}, "PBE0-D3(BJ) against ωB97M-V": {"on_each_member's_sign": {"agree": 5, "disagree": 0, "too_close_to_tell": 1}, "on_each_pair's_order": {"agree": 12, "disagree": 0, "too_close_to_tell": 3}, "mean_difference": -0.567, "mean_absolute_difference_as_percent_of_the_mean_size": 6.9, "mean_absolute_difference_in_changes_between_members_as_percent_of_their_mean_size": 9.5}, "r²SCAN-D4 against ωB97M-V": {"on_each_member's_sign": {"agree": 5, "disagree": 0, "too_close_to_tell": 1}, "on_each_pair's_order": {"agree": 12, "disagree": 0, "too_close_to_tell": 3}, "mean_difference": -10.8, "mean_absolute_difference_as_percent_of_the_mean_size": 28.7, "mean_absolute_difference_in_changes_between_members_as_percent_of_their_mean_size": 7.8}, "ωB97M(2) against ωB97M-V": {"on_each_member's_sign": {"agree": 5, "disagree": 0, "too_close_to_tell": 1}, "on_each_pair's_order": {"agree": 12, "disagree": 0, "too_close_to_tell": 3}, "mean_difference": 1.65, "mean_absolute_difference_as_percent_of_the_mean_size": 5.8, "mean_absolute_difference_in_changes_between_members_as_percent_of_their_mean_size": 4.9}}}]}